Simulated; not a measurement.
{"formula": "ZrNb3Fe8", "space_group": "R3m", "property": "relaxed structure and formation energy", "method": {"name": "r²SCAN", "program": "dft", "known_error": "On magnetic metals in our tests, it missed measured formation enthalpies by 0.08 eV per atom and volumes by 2% on average. Its competing phases and elements may have used any of our builds. Put on one zero, their energies agreed within 0.13 meV per atom in nine of ten, but about one magnetic run in fifty ended in another state."}, "notes": ["A learned potential took the relaxation's first steps, and DFT finished it. No distortion of lower symmetry was looked for, except any that an order of spins or orbitals brings, so the crystal may be unstable against one.", "The hull is built from a list of measured and predicted phases of these elements, in the same method. Most of those were relaxed by a learned potential and then loosely by DFT, which in a few left the potential's cell as it was.", "In our tests the cohesive energies of 22 transition metals missed by 0.4 eV per atom on average, and a compound carries its elements' errors in proportion.", "The states at the Fermi level are averaged over about 0.1 eV.", "A label such as Nb1 counts that element's sites, in the structure's order.", "The formation energy is relative to ω-Zr (lower in r²SCAN than its usual form), bcc Nb and ferromagnetic bcc Fe.", "Our list of phases has no other structure of this formula, so none was compared.", "r²SCAN puts the magnetic metals Cr, Fe and Co too low in energy beside many of their compounds, so one that has been made can seem unstable, most of all where that element is among its competing phases. In our tests, the formation energies of CoSb, Co₂P, Zr₂Co, HfCo₂, FeGe, FeSi and Cr₃Si lay about 0.1 to 0.2 eV per atom above measured ones, but those of Pt's alloys with Cr or Fe (CrPt₃, FePt, FePt₃ and Fe₃Pt) lay about as far below.", "A non-collinear magnetic order, of which none was calculated, may be lower.", "r²SCAN can give a metal moments that are too large, or that the real one lacks, and can choose the wrong order."], "structure": {"cell": {"a": 4.912, "c": 24.093}, "sites": [["Zr", "3a", 0, 0, 0], ["Nb", "3a", 0, 0, 0.1275], ["Nb", "3a", 0, 0, 0.4989], ["Nb", "3a", 0, 0, 0.6206], ["Fe", "3a", 0, 0, 0.3117], ["Fe", "3a", 0, 0, 0.8122], ["Fe", "9b", 0.1667, 0.8333, 0.3959], ["Fe", "9b", 0.1667, 0.8333, 0.895]], "relaxed_in": "r²SCAN", "before_relaxation": {"source": "a calculated one from the Alexandria database", "space_group": "R3m", "cell": {"a": 4.86, "c": 23.818}, "sites": [["Zr", "3a", 0, 0, 0], ["Nb", "3a", 0, 0, 0.1268], ["Nb", "3a", 0, 0, 0.499], ["Nb", "3a", 0, 0, 0.6217], ["Fe", "3a", 0, 0, 0.3118], ["Fe", "3a", 0, 0, 0.8123], ["Fe", "9b", 0.1667, 0.8333, 0.3961], ["Fe", "9b", 0.167, 0.833, 0.8947]]}}, "values": {"formation_energy_eV_per_atom": -0.054, "energy_above_hull_meV_per_atom": 19, "cohesive_energy_eV_per_atom": 5.25, "band_gap_eV": 0.0, "states_at_fermi_level_per_eV_per_atom": 0.85, "unenhanced_sommerfeld_coefficient_mJ_per_K2_per_mol_of_atoms": 2.01, "density_g_per_cm3": 8.08, "volume_Å3_per_atom": 13.98, "magnetic_order": "ferrimagnetic", "kind_of_order_is_decided_in_this_method": true, "net_moment_μB_per_formula_unit": 16.8, "dimensions_of_bonding": 3, "is_polar": true, "nearest_neighbours_Å": {"Fe–Fe": 2.45, "Nb–Fe": 2.81, "Zr–Fe": 2.88}, "neighbours": {"Zr": "12 Fe (9 at 2.88 and 3 at 2.90 Å) and 4 Nb (3 at 3.05 and 1 at 3.07 Å)", "Nb1": "12 Fe (3 at 2.81, 3 at 2.87 and 6 at 2.91 Å), 3 Nb at 2.98 Å and 1 Zr at 3.07 Å", "Nb2": "12 Fe (3 at 2.86 and 9 at 2.88 Å) and 4 Nb (1 at 2.93 and 3 at 2.98 Å)", "Nb3": "12 Fe (6 at 2.84, 3 at 2.90 and 3 at 2.98 Å), 1 Nb at 2.93 Å and 3 Zr at 3.05 Å", "Fe1": "6 Fe (3 at 2.46 and 3 at 2.48 Å), 3 Zr at 2.88 Å and 3 Nb at 2.90 Å [icosahedron]", "Fe2": "6 Fe at 2.45 Å and 6 Nb (3 at 2.87 and 3 at 2.88 Å) [icosahedron]", "Fe3": "6 Fe (1 at 2.45, 4 at 2.46 and 1 at 2.48 Å), 4 Nb (1 at 2.86, 2 at 2.91 and 1 at 2.98 Å) and 2 Zr at 2.88 Å [icosahedron]", "Fe4": "6 Fe (1 at 2.45 and 5 at 2.46 Å), 5 Nb (1 at 2.81, 2 at 2.84 and 2 at 2.88 Å) and 1 Zr at 2.90 Å [icosahedron]"}, "lowest_mixture_of_other_formulas": [{"formula": "Nb6Fe7", "space_group": "R-3m", "share_of_atoms": 0.542, "formation_energy_eV_per_atom": -0.033, "structure_is_from": "the Materials Project"}, {"formula": "ZrFe5", "space_group": "F-43m", "share_of_atoms": 0.417, "formation_energy_eV_per_atom": -0.113, "structure_is_by_analogy": true}, {"formula": "ZrFe2", "space_group": "Fd-3m", "share_of_atoms": 0.042, "formation_energy_eV_per_atom": -0.199, "structure_is_from": "the Materials Project"}], "energy_above_that_mixture_meV_per_atom": 19}, "notes_on_the_results": {"notes": ["The relaxed crystal is itself among the listed phases, one from Alexandria."]}, "run_times": {"relaxation_and_ground_state": ["The learned potential PET-OMat, first guess at the structure, which DFT may not use (12 atoms): 9 s on 4 vCPUs (AMD EPYC).", "r²SCAN single point, 2 runs (12 atoms, spin-polarised): 41 s (64 k-points) and 67 s (256 k-points, light settings) on 4 vCPUs (AMD EPYC).", "r²SCAN relaxation, 4 runs (spin-polarised): from 22 s (12 atoms, 256 k-points, 6 steps) to 56 s (24 atoms, 128 k-points, 6 steps) on 16 vCPUs (AMD EPYC), summing to 2.5 min.", "r²SCAN single point, 9 runs (12 atoms, 256 k-points, light settings): from 15 s to 75 s (spin-polarised) on 4 vCPUs (AMD EPYC), summing to 6.1 min.", "r²SCAN single point, 14 runs (spin-polarised): from 18 s to 50 s (both of those: 24 atoms, 128 k-points, light settings) on 16 vCPUs (AMD EPYC), summing to 6.4 min.", "r²SCAN single point with band energies (12 atoms, 512 k-points, bands at 150 k-points, spin-polarised): 38 s on 16 vCPUs (AMD EPYC).", "Together these used 3.1 vCPU-hours."]}}